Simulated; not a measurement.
{"formula": "Ta2N", "space_group": "P-31m", "property": "surface energy and work function", "of": {"face": "(1 1 -2 1)", "termination": "half a plane of N, with 3 Ta at 0.98 Å beneath it as cut"}, "method": {"name": "r²SCAN on a slab", "program": "dft", "known_error": "In our r²SCAN tests, work functions were 0.2 eV too low on average and up to 0.7 (37 faces of 16 crystals), and five elements' mean surface energies within 21% of measurement; compounds' are untested."}, "notes": ["The surface stress is rough: in our test on one face of a metal, it went from 0.8 to 1.9 N/m with the mesh and the thickness.", "The cut leaves half of one plane on each side, and a face that ends in a whole plane can have very different values.", "The cut breaks 41.0 Ta–Ta (3.00 to 3.06 Å) and 13.7 Ta–N (2.14 to 2.16 Å) bonds per nm², for the two new faces together.", "The slab is bare and stoichiometric. A learned potential (PET-OMat) chose its cut and starting positions, from which r²SCAN relaxed it. A reconstruction may have been missed, and no other thickness was tried.", "The values leave out spin–orbit coupling."], "structure": {"cell": {"a": 5.292, "c": 4.928}, "sites": [["Ta", "6k", 0.3333, 0, 0.2466], ["N", "1a", 0, 0, 0], ["N", "2d", "1/3", "2/3", 0.5]], "relaxed_in": "r²SCAN", "starting_structure": "a calculated one from the Materials Project", "slab": {"atoms": 90, "thickness_A": 11.7, "surface_cell": {"a": 7.23, "b": 14.46, "gamma": 101.3}}}, "values": {"surface_energy_J_per_m2": 2.44, "work_function_eV": 4.18, "tensile_surface_stress_averaged_over_directions_N_per_m": 2.7, "outer_atoms_move_out_from_slab_middle_A": {"N": -0.18}}, "ground_state": {"method": "r²SCAN", "program": "dft", "energy_above_hull_meV_per_atom": 0, "magnetic_order": "none"}, "notes_on_the_results": {"notes": ["Another cut of this face gives 2.47 J/m², as the mean of its two sides."]}, "run_times": {"this_property": ["The learned potential PET-OMat, first guess at the structure, which DFT may not use (9 atoms): 10 s on 4 vCPUs (Intel Xeon).", "The learned potential PET-OMat, screening and relaxations of candidate slabs, 3 runs (at most 112 atoms): from 56 s (1 face) to 3.6 min (12 faces) on 16 vCPUs (Intel Xeon), summing to 5.6 min.", "r²SCAN relaxation in a fixed cell, 6 runs (cell with vacuum): from 43 s (27 atoms, 49 k-points, 5 steps) to 30 min (90 atoms, 15 k-points, 6 steps) on 16 vCPUs (AMD EPYC), summing to 50 min.", "r²SCAN single point, 12 runs: from 7 s (9 atoms, 1,694 k-points) to 12 min (90 atoms, 32 k-points, cell with vacuum) on 16 vCPUs, summing to 23 min.", "Together these used 21 vCPU-hours.", "These runs were for 6 cuts of its faces together."]}}